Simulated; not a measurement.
{"formula": "Ta2CoP", "space_group": "Amm2", "property": "electric field gradients and quadrupole couplings", "method": {"name": "r²SCAN", "program": "dft", "known_error": "In our tests on 74 crystals, none a known magnet or with a U, 83 quadrupole couplings lay typically 10% from the measured ones, but small ones can be far off, and in four salts with nearly degenerate d orbitals Fe's Mössbauer splittings were mostly 1.6 to 3 times too large."}, "notes": ["The gradients are for atoms at rest. Vzz is the tensor's principal value of largest size. A coupling is the size of eQVzz/h, for the isotope's tabulated quadrupole moment Q (Stone, IAEA, INDC(NDS)-0833, 2021). A site's number counts its element's sites in the structure's order.", "Spin–orbit coupling is left out, which can move the gradients at and beside Ta. In our tests it moved some heavy elements' by next to nothing, and Bi's in Bi₂Se₃ by over half.", "The gradients are those of the magnetic state, whose order, uneven filling of the orbitals or slight distortion can give a site a gradient or an asymmetry that the structure's symmetry forbids. Where it makes a site's atoms differ, the largest is given. An NQR line leaves out the hyperfine field of that order, which would split it.", "The remaining notes are on the crystal's structure and ground state.", "r²SCAN puts the magnetic metals Cr, Fe and Co too low in energy beside many of their compounds, so one that has been made can seem unstable, most of all where that element is among its competing phases."], "caution": "Some of these results are doubtful; see the notes after them.", "structure": {"cell": {"a": 3.479, "b": 3.461, "c": 9.438}, "sites": [["Ta", "2a", 0, 0, 0], ["Ta", "2b", 0.5, 0, 0.3076], ["Co", "2a", 0, 0, 0.7255], ["P", "2b", 0.5, 0, 0.5847]], "relaxed_in": "r²SCAN", "starting_structure": "a calculated one from the Alexandria database"}, "values": {"sites": {"Ta1": {"Vzz_1e21_V_per_m2": -26.1, "asymmetry": 0.19, "isotope": "181Ta", "quadrupole_coupling_size_MHz": 2004, "highest_NQR_line_MHz": 428}, "Ta2": {"Vzz_1e21_V_per_m2": 18.8, "asymmetry": 0.55, "isotope": "181Ta", "quadrupole_coupling_size_MHz": 1438, "highest_NQR_line_MHz": 298}, "Co": {"Vzz_1e21_V_per_m2": -0.79, "asymmetry": 0.15, "Vzz_axis": "along c", "isotope": "59Co", "quadrupole_coupling_size_MHz": 8.04, "highest_NQR_line_MHz": 1.72}, "P": {"Vzz_1e21_V_per_m2": -1.49, "asymmetry": 0.44}}}, "ground_state": {"method": "r²SCAN", "program": "dft", "energy_above_hull_meV_per_atom": 92, "magnetic_order": "antiferromagnetic"}, "notes_on_the_results": {"notes": ["By Löwdin's projections, Co's d orbitals hold 7.94 electrons, and dxy + dx²−y² − (dxz + dyz)/2 − dz² is +0.02, with z along the axis of Vzz. These counts move charge from anions to cations, so they compare only between sites with like neighbours, and to about 0.03 electron. A positive imbalance makes Vzz more positive, but uneven p orbitals, which aren't counted, often outweigh it.", "At Ta1, Ta2 and P, a coarser mesh of k-points may change the gradient by up to a quarter, or by 0.04 × 10²¹ V/m² where it is small.", "The remaining notes are on the crystal's structure and ground state.", "Another structure of this formula, one from OQMD in space group P2_1/m, lies 70 meV per atom below the crystal.", "DFT often gives a metal weak moments that the real one lacks, so this one's may not be real."]}, "run_times": {"this_property": ["r²SCAN single point with electric field gradients, 2 runs (8 atoms, spin-polarised): 55 s (1,728 k-points) and 2.1 min (3,456 k-points) on 16 vCPUs (Intel Xeon).", "r²SCAN single point (8 atoms, 1,920 k-points, spin-polarised): 89 s on 16 vCPUs (Intel Xeon).", "Together these used 71 vCPU-minutes."]}}